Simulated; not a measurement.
{"formula": "ZnB2C8N8", "space_group": "P-3m1", "property": "dielectric response", "method": {"name": "r²SCAN perturbation theory for the field, and r²SCAN+rVV10 finite displacements for the vibrations, at 0 K", "program": "dft", "known_error": "In our tests against measurements, in r²SCAN, electronic permittivities of main-group and closed-shell compounds were typically 4% too high (65 crystals), and static ones under 20 were 4% off (85, mostly measured at room temperature)."}, "notes": ["The indices and the reflectance, at normal incidence, hold well below the gap and above the vibrations, and the polarisability is by Clausius and Mossotti's relation. A single permittivity is a mean over directions, and the single index and the reflectance follow from the mean electronic permittivity. The principal indices are listed lowest first, and the birefringence is their spread.", "Tensors have x along a and y in the plane of a and b, and a Born tensor is that of the atom at its site's listed position, with a row for each direction of the field. An element's sites are numbered in the structure's order.", "The listed frequencies are harmonic, at Γ and transverse, with each degenerate set given once. Stability away from Γ wasn't calculated.", "The remaining notes are on the crystal's structure and ground state.", "The gap in r²SCAN+rVV10 is typically 20 to 30% too narrow, by our tests."], "structure": {"cell": {"a": 7.463, "c": 5.876}, "sites": [["Zn", "1a", 0, 0, 0], ["B", "2d", "1/3", "2/3", 0.3631], ["C", "2d", "1/3", "2/3", 0.6319], ["C", "6i", 0.2181, 0.7819, 0.2711], ["N", "2d", "1/3", "2/3", 0.828], ["N", "6i", 0.1347, 0.8653, 0.2042]], "relaxed_in": "r²SCAN+rVV10", "starting_structure": "a calculated one from the Materials Project"}, "values": {"static_permittivity": 3.72, "electronic_permittivity": 2.48, "ionic_permittivity": 1.25, "refractive_index": 1.57, "principal_refractive_indices": [1.569, 1.569, 1.581], "birefringence": 0.012, "reflectance_below_the_gap": 0.05, "electronic_polarisability_Å3_per_formula_unit": 22.3, "static_permittivity_tensor": [[3.93, 0, 0], [0, 3.93, 0], [0, 0, 3.31]], "electronic_permittivity_tensor": [[2.46, 0, 0], [0, 2.46, 0], [0, 0, 2.5]], "born_charges_e": [{"site": "Zn", "mean": 2.67, "tensor": [[2.85, 0, 0], [0, 2.85, 0], [0, 0, 2.3]]}, {"site": "B", "mean": 1.12, "tensor": [[1.1, 0, 0], [0, 1.1, 0], [0, 0, 1.16]]}, {"site": "C1", "mean": -0.2, "tensor": [[-0.11, 0, 0], [0, -0.11, 0], [0, 0, -0.37]]}, {"site": "C2", "mean": 0.0, "tensor": [[0, -0.01, -0.08], [-0.01, -0.02, 0.05], [-0.1, 0.06, 0.01]]}, {"site": "N1", "mean": -0.39, "tensor": [[-0.37, 0, 0], [0, -0.37, 0], [0, 0, -0.42]]}, {"site": "N2", "mean": -0.62, "tensor": [[-0.77, 0.18, -0.21], [0.18, -0.57, 0.12], [-0.12, 0.07, -0.52]]}], "infrared_active_frequencies_cm-1": [113, 164, 167, 189, 211, 259, 349, 514, 514, 539, 543, 963, 965, 2306, 2339, 2344], "permittivity_that_each_adds": [0.49, 0.11, 0.09, 0.33, 0.13, 0.0, 0.01, 0.02, 0.01, 0.0, 0.0, 0.04, 0.02, 0.0, 0.0, 0.0], "other_optical_frequencies_cm-1": [62, 79, 101, 128, 129, 172, 246, 261, 335, 340, 348, 512, 516, 538, 568, 960, 965, 2306, 2337, 2345], "highest_polar_longitudinal_frequency_cm-1": 2344}, "ground_state": {"method": "r²SCAN+rVV10", "program": "dft", "energy_above_hull_meV_per_atom": 556, "magnetic_order": "none"}, "notes_on_the_results": {"notes": ["Of the 1.25 that the ions add to the mean permittivity, 0.49 comes from the vibration at 113 cm⁻¹ (kinetic energy 74% N, 15% Zn and 11% C), 0.33 from that at 189 cm⁻¹ (57% N and 34% Zn) and 0.13 from that at 211 cm⁻¹ (79% N). The polar vibrations' mean frequency, weighted by what each adds and taken over inverse squares, is 147 cm⁻¹.", "The lowest optical vibration's kinetic energy is 75% N and 25% C, and the highest one's 58% C and 42% N.", "The structure's symmetry forbids piezoelectricity."]}, "run_times": {"this_property": ["r²SCAN+rVV10 finite-difference Γ-point phonons with their ground state (19 atoms, 36 k-points): 38 s on 16 vCPUs (Intel Xeon).", "r²SCAN DFPT permittivity and Born charges with their ground state (19 atoms, 36 k-points, further k-points of its own for the field's response): 49 s on 4 vCPUs (AMD EPYC 7R43).", "Together these used 13 vCPU-minutes."]}}